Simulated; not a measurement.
{"formula": "BaSc2Bi2", "space_group": "I4/mmm", "property": "plasma frequency and Fermi velocity", "method": {"name": "r²SCAN+rVV10", "program": "The DFT code and BoltzTraP2 26.3.1", "known_error": "In our tests on 28 metals, its plasma frequencies missed the measured ones by 13% in the median and were mostly too high, most of all in the magnets Fe and FeSn, at 1.7 and 2.6 times the measured."}, "notes": ["BoltzTraP2 interpolated the bands from 338 irreducible k-points. The sums over the Fermi surface are at 300 K, without spin–orbit coupling. The plasma frequency is Drude's, unscreened. All electrons are taken to have one mean free path λ, which isn't calculated. Correlations that make electrons heavier are left out.", "These are the figures of the magnetic order that is given, and can change much with that order.", "The remaining notes are on the crystal's structure and ground state.", "r²SCAN+rVV10 can give a metal moments that are too large, or that the real one lacks, and can choose the wrong order."], "values": {"plasma_frequency_eV": 2.35, "rms_fermi_velocity_1e5_m_per_s": 3.74, "resistivity_times_mean_free_path_1e-16_ohm_m2": 35.2, "lowest_plasma_frequency_eV": 2.19, "highest_plasma_frequency_eV": 2.63, "resistivity_times_mean_free_path_along_best_axis_1e-16_ohm_m2": 34.2, "resistivity_times_mean_free_path_along_worst_axis_1e-16_ohm_m2": 35.8, "spin_polarisation_of_current_percent": 83}, "structure": {"cell": {"a": 4.679, "c": 14.843}, "sites": [["Ba", "2a", 0, 0, 0], ["Sc", "4d", 0, 0.5, 0.25], ["Bi", "4e", 0, 0, 0.3753]], "relaxed_in": "r²SCAN+rVV10", "starting_structure": "a calculated one from the Alexandria database"}, "ground_state": {"method": "r²SCAN+rVV10", "program": "dft", "energy_above_hull_meV_per_atom": 50, "magnetic_order": "ferromagnetic"}, "notes_on_the_results": {"notes": ["The plasma frequency is 2.19 eV in the ab plane and 2.63 along c, with a root mean square of 2.35.", "The resistivity times λ is 35.8 × 10⁻¹⁶ Ω m² in the ab plane and 34.2 along c, with a harmonic mean of 35.2.", "The mean plasma frequency is 2.25 eV for the majority spin and 0.69 eV for the minority spin, which add in squares. In these sums the two spins have 0.39 and 0.10 states per eV and atom, with root-mean-square velocities of 4.03 and 2.38 × 10⁵ m/s. With one relaxation time, the current's spin polarisation is 83%, in favour of the majority spin."]}, "run_times": {"this_property": ["r²SCAN+rVV10 single point with band energies, 5 runs (5 atoms, 576 k-points, spin-polarised): from 7 s (bands at 60 k-points) to 16 s (bands at 320 k-points) on 16 vCPUs (AMD EPYC), summing to 60 s.", "BoltzTraP2, band interpolation and Boltzmann transport, 3 runs (5 atoms, 6 bands): from 3 s (60 irreducible k-points) to 4 s (338 irreducible k-points) on 4 vCPUs (Intel Xeon), summing to 10 s.", "Together these used 17 vCPU-minutes."]}}